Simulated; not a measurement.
{"formula": "RbLiMoO4", "space_group": "Cc", "property": "Raman spectrum", "method": {"name": "harmonic modes at Γ, from force constants, Born charges and Raman tensors by perturbation theory in r²SCAN, with Placzek's formula for a powder's areas at 532 nm and 300 K, off resonance", "program": "The DFT code, with our own scripts for the modes, their symmetries and their areas", "known_error": "In our tests on 40 insulators, half of 110 measured Raman lines were met within 1.4%, and nine in ten within 7%; the line of largest area was the one that is measured strongest in 8 of 10 crystals (whose spectra we took from memory), and no efficiency was set against a measured one."}, "notes": ["Strongest means of largest area. Widths aren't calculated, and a narrow line may stand taller.", "Only a few kinds of bond are examined in naming a mode's motion, so it may also stretch others.", "Polar modes are given at their transverse frequencies, with only the Raman area that is scattered within about 15 cm⁻¹ of those. Their longitudinal and oblique waves scatter at other frequencies, and are left out of the lines, the total and the shares.", "Stability away from Γ wasn't calculated.", "The remaining notes are on the crystal's structure and ground state.", "In a wide-gap oxide of Ti, V, Nb, Ta, Mo or W, the gap in r²SCAN is typically 0 to 15% below the measured edge of absorption, by our tests."], "values": {"lines_allowed_by_symmetry": 39, "strongest_line_cm-1": 931, "strongest_line_percent_of_area": 37, "strongest_line_efficiency_1e-9_per_cm_per_sr": 100, "total_efficiency_1e-9_per_cm_per_sr": 280, "lines": [{"frequency_cm-1": 48, "symmetry": "A″", "area_percent_of_strongest": null, "kinetic_energy_and_motion": "O 45%, Mo 32%, Rb 19%"}, {"frequency_cm-1": 52, "symmetry": "A′", "area_percent_of_strongest": "<1", "kinetic_energy_and_motion": "Mo 37%, Rb 32%, O 29%; shifts MoO₄ groups"}, {"frequency_cm-1": 65, "symmetry": "A″", "area_percent_of_strongest": 1, "kinetic_energy_and_motion": "Rb 62%, O 31%"}, {"frequency_cm-1": 70, "symmetry": "A′", "area_percent_of_strongest": "<1", "kinetic_energy_and_motion": "Rb 63%, Mo 19%, O 17%"}, {"frequency_cm-1": 79, "symmetry": "A″", "area_percent_of_strongest": "<1", "kinetic_energy_and_motion": "O 48%, Rb 40%"}, {"frequency_cm-1": 83, "symmetry": "A′", "area_percent_of_strongest": "<1", "kinetic_energy_and_motion": "O 44%, Rb 43%"}, {"frequency_cm-1": 84, "symmetry": "A″", "area_percent_of_strongest": "<1", "kinetic_energy_and_motion": "Rb 88%"}, {"frequency_cm-1": 89, "symmetry": "A′", "area_percent_of_strongest": 1, "kinetic_energy_and_motion": "Rb 67%, Mo 17%, O 15%"}, {"frequency_cm-1": 93, "symmetry": "A″", "area_percent_of_strongest": "<1", "kinetic_energy_and_motion": "Rb 47%, O 39%"}, {"frequency_cm-1": 111, "symmetry": "A′", "area_percent_of_strongest": "<1", "kinetic_energy_and_motion": "O 65%, Rb 24%; turns MoO₄ groups"}, {"frequency_cm-1": 123, "symmetry": "A″", "area_percent_of_strongest": "<1", "kinetic_energy_and_motion": "Mo 57%, O 42%; shifts MoO₄ groups"}, {"frequency_cm-1": 140, "symmetry": "A″", "area_percent_of_strongest": "<1", "kinetic_energy_and_motion": "O 76%, Mo 21%; turns MoO₄ groups"}, {"frequency_cm-1": 143, "symmetry": "A′", "area_percent_of_strongest": "<1", "kinetic_energy_and_motion": "O 95%; turns MoO₄ groups"}, {"frequency_cm-1": 159, "symmetry": "A″", "area_percent_of_strongest": "<1", "kinetic_energy_and_motion": "O 92%; turns MoO₄ groups"}, {"frequency_cm-1": 188, "symmetry": "A′", "area_percent_of_strongest": 4, "kinetic_energy_and_motion": "O 99%; turns MoO₄ groups"}, {"frequency_cm-1": 295, "symmetry": "A′", "area_percent_of_strongest": 3, "kinetic_energy_and_motion": "O 88%; bends MoO₄ groups"}, {"frequency_cm-1": 312, "symmetry": "A″", "area_percent_of_strongest": 37, "kinetic_energy_and_motion": "O 92%; bends MoO₄ groups"}, {"frequency_cm-1": 319, "symmetry": "A″", "area_percent_of_strongest": 9, "kinetic_energy_and_motion": "O 76%; bends MoO₄ groups"}, {"frequency_cm-1": 322, "symmetry": "A′", "area_percent_of_strongest": 32, "kinetic_energy_and_motion": "O 95%; bends MoO₄ groups"}, {"frequency_cm-1": 325, "symmetry": "A″", "area_percent_of_strongest": 15, "kinetic_energy_and_motion": "O 89%; bends MoO₄ groups"}, {"frequency_cm-1": 333, "symmetry": "A′", "area_percent_of_strongest": 7, "kinetic_energy_and_motion": "O 68%, Mo 19%; bends MoO₄ groups"}, {"frequency_cm-1": 335, "symmetry": "A′", "area_percent_of_strongest": 6, "kinetic_energy_and_motion": "O 72%, Mo 21%; bends MoO₄ groups"}, {"frequency_cm-1": 335, "symmetry": "A″", "area_percent_of_strongest": 3, "kinetic_energy_and_motion": "O 73%, Mo 18%; bends MoO₄ groups"}, {"frequency_cm-1": 341, "symmetry": "A′", "area_percent_of_strongest": 5, "kinetic_energy_and_motion": "O 76%, Mo 19%; bends MoO₄ groups"}, {"frequency_cm-1": 343, "symmetry": "A″", "area_percent_of_strongest": 4, "kinetic_energy_and_motion": "O 80%, Mo 19%; bends MoO₄ groups"}, {"frequency_cm-1": 441, "symmetry": "A″", "area_percent_of_strongest": 1, "kinetic_energy_and_motion": "Li 78%, O 20%"}, {"frequency_cm-1": 442, "symmetry": "A′", "area_percent_of_strongest": 4, "kinetic_energy_and_motion": "Li 77%, O 21%"}, {"frequency_cm-1": 452, "symmetry": "A′", "area_percent_of_strongest": 1, "kinetic_energy_and_motion": "Li 84%"}, {"frequency_cm-1": 463, "symmetry": "A″", "area_percent_of_strongest": "<1", "kinetic_energy_and_motion": "Li 88%"}, {"frequency_cm-1": 480, "symmetry": "A′", "area_percent_of_strongest": "<1", "kinetic_energy_and_motion": "Li 88%"}, {"frequency_cm-1": 498, "symmetry": "A″", "area_percent_of_strongest": "<1", "kinetic_energy_and_motion": "Li 81%, O 17%"}, {"frequency_cm-1": 834, "symmetry": "A′", "area_percent_of_strongest": 5, "kinetic_energy_and_motion": "O 80%, Mo 20%; stretches Mo–O antisymmetrically"}, {"frequency_cm-1": 836, "symmetry": "A″", "area_percent_of_strongest": 5, "kinetic_energy_and_motion": "O 80%, Mo 20%; stretches Mo–O antisymmetrically"}, {"frequency_cm-1": 840, "symmetry": "A′", "area_percent_of_strongest": 7, "kinetic_energy_and_motion": "O 80%, Mo 20%; stretches Mo–O antisymmetrically"}, {"frequency_cm-1": 846, "symmetry": "A′", "area_percent_of_strongest": 7, "kinetic_energy_and_motion": "O 80%, Mo 20%; stretches Mo–O antisymmetrically"}, {"frequency_cm-1": 852, "symmetry": "A″", "area_percent_of_strongest": 2, "kinetic_energy_and_motion": "O 80%, Mo 20%; stretches Mo–O antisymmetrically"}, {"frequency_cm-1": 917, "symmetry": "A″", "area_percent_of_strongest": 2, "kinetic_energy_and_motion": "O 81%, Mo 19%; stretches Mo–O antisymmetrically"}, {"frequency_cm-1": 931, "symmetry": "A′", "area_percent_of_strongest": 100, "kinetic_energy_and_motion": "O 100%; stretches Mo–O symmetrically"}, {"frequency_cm-1": 934, "symmetry": "A″", "area_percent_of_strongest": "<1", "kinetic_energy_and_motion": "O 99%; stretches Mo–O symmetrically"}], "optical_modes_by_where_symmetry_allows_them": {"Raman and infrared": "19A′ + 20A″"}, "mean_electronic_permittivity": 2.53}, "structure": {"cell": {"a": 9.717, "b": 5.668, "c": 10.034, "beta": 111.07}, "sites": [["Rb", "4a", 0, 0.2187, 0], ["Li", "4a", 0.1194, 0.2407, 0.3708], ["Mo", "4a", 0.2444, 0.2499, 0.7468], ["O", "4a", 0.1152, 0.0594, 0.7783], ["O", "4a", 0.2022, 0.4546, 0.2739], ["O", "4a", 0.236, 0.2118, 0.5693], ["O", "4a", 0.4243, 0.1851, 0.8661]], "relaxed_in": "r²SCAN", "starting_structure": "a calculated one from the Materials Project"}, "ground_state": {"method": "r²SCAN", "program": "dft", "energy_above_hull_meV_per_atom": 0, "magnetic_order": "none"}, "notes_on_the_results": {"notes": ["Its lines under 50 cm⁻¹ aren't counted among the strongest, in the shares or in the efficiencies. They lie close to the laser's own line, and their areas go nearly as the inverse square of an unsure frequency. As calculated, and in percent of the strongest line above 50 cm⁻¹, the area is under 1 at 48 cm⁻¹.", "In the vibration at 931 cm⁻¹, with the largest move of an atom taken as 0.1 Å, the first-order changes of length include +0.09 to +0.10 Å for Mo–O (1.77 Å long), −0.09 to −0.06 Å for Li–O (1.90 to 1.93 Å long, and changing most at 1.91) and −0.05 to −0.01 Å for Rb–O (2.92 to 3.28 Å long, and changing most at 2.92).", "For the three strongest lines above 50 cm⁻¹, the sites with at least 15% of the kinetic energy are: O3 (28%), O2 (26%), O4 (24%) and O1 (22%) in the A′ line at 931 cm⁻¹; O1 (33%), O4 (26%) and O3 (23%) in the A″ line at 312 cm⁻¹; O2 (30%), O4 (24%), O1 (23%) and O3 (19%) in the A′ line at 322 cm⁻¹. An element's sites are numbered in the structure's order."]}, "run_times": {"this_property": ["r²SCAN DFPT Γ-point phonons, permittivity and Born charges with their ground state (14 atoms, 32 k-points, further k-points of its own for the field's response): 32 s on 16 vCPUs (AMD EPYC).", "r²SCAN DFPT Raman tensors and χ⁽²⁾ with their ground state (14 atoms, 18 k-points, 32-point k-mesh for the density and further k-points of its own for the field's response): 34 s on 16 vCPUs (AMD EPYC).", "Together these used 18 vCPU-minutes."]}}